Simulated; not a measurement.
{"formula": "Be2GeSiAs4", "space_group": "I-4", "property": "vacancy", "of": {"defect": "Be vacancy", "site": ["Be", "2a", 0, 0, 0], "charge": 0}, "method": {"name": "r²SCAN supercell, relaxed in a fixed cell", "program": "dft", "known_error": "In 25 pure metals the vacancy's energy was 0.3 eV from the measured one on average and up to 1.1 eV off, and five vacancies other than O's in compounds with a gap were 0.2 to 1.1 eV too low; no alloy or metallic compound was checked, and of magnetic compounds only two oxides, whose O vacancies were 0.3 and 0.9 eV too high."}, "notes": ["It is in a supercell of 64 atoms that repeats every 10.7 Å.", "In the compound the chemical potential of Be is at most its element's, and wherever it is lower, the vacancy costs less by as much.", "This functional tends to spread holes that may really be localised, with a distortion and a deep level, and no starting structure was made to localise a single one.", "Only the neutral defect was calculated, though in a crystal with a gap a charged one may cost less.", "An element's sites are numbered in the order in which the structure lists them."], "caution": "Some of these results are doubtful; see the notes after them.", "values": {"formation_energy_with_its_atom_put_in_its_element_eV": 2.67, "the_same_with_no_atom_moved_eV": 2.8, "element_as": "hcp Be (space group P6_3/mmc)", "change_of_net_moment_muB": 0.0}, "structure": {"cell": {"a": 5.367, "c": 10.745}, "sites": [["Be", "2a", 0, 0, 0], ["Be", "2c", 0, 0.5, 0.25], ["Ge", "2b", 0, 0, 0.5], ["Si", "2d", 0, 0.5, 0.75], ["As", "8g", 0.2274, 0.2441, 0.1273]], "relaxed_in": "r²SCAN", "starting_structure": "a calculated one from the Open Quantum Materials Database"}, "ground_state": {"method": "r²SCAN", "program": "dft", "energy_above_hull_meV_per_atom": 0, "magnetic_order": "none"}, "notes_on_the_results": {"notes": ["Of the sites that DFT relaxed, the cheapest is Be1.", "Relaxing moves the nearest atoms: 4 As by 0.10 Å inwards.", "The crystal's gap in r²SCAN is 0.87 eV, and the vacancy leaves 2.0 holes in the valence band or near it. Electrons or holes crowd the band of so small a cell, and an estimate of that, 0.10 eV, has been taken off the energy. Even so, the vacancy's energy can lie 0.5 eV from a lone one's.", "A learned potential (PET-OMat) gave DFT its first guesses, and found no other low minimum by pushing the atoms around this vacancy. Four further starting structures for DFT had a new bond between two of the vacancy's anions. Those gave no clearly lower form. Also relaxed: Be2, 0.02 eV higher (its largest move is As's 0.10 Å).", "The remaining notes are on the crystal's structure and ground state.", "At its size, the gap in r²SCAN is typically 20 to 40% too narrow, by our tests, and can be under half the real one."]}, "run_times": {"this_property": ["The learned potential PET-OMat, relaxations of a supercell with a vacancy (63 atoms, 2 defect positions): 37 s on 16 vCPUs (AMD EPYC).", "r²SCAN relaxation in a fixed cell, 10 runs (16 k-points): from 25 s (64 atoms, 4 steps) to 88 s (63 atoms, spin-polarised, 2 steps) on 16 vCPUs (AMD EPYC), summing to 9.5 min.", "r²SCAN single point, 17 runs (63 atoms): from 17 s (16 k-points) to 3.1 min (16 k-points, spin-polarised) on 16 vCPUs (AMD EPYC), summing to 23 min.", "r²SCAN single point, 2 runs (8 atoms): 8 s (128 k-points) and 11 s (256 k-points) on 4 vCPUs (AMD EPYC).", "Together these used 8.9 vCPU-hours.", "Its runs, timed or not, include those on the perfect crystal, but not any shared ones behind its element's energy."]}}